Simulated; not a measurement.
{"formula": "Zn3Co2Fe12O24", "space_group": "Imm2", "property": "orbital make-up of the electronic states", "method": {"name": "r²SCAN+U (U = 2.3 eV on Co and 2.5 eV on Fe), with Löwdin's projections of the states", "program": "our DFT code", "known_error": "In our tests on eleven compounds of Cr to Ni, VASP's U, which acts on other orbitals than our DFT code's, gave the d states 1 to 9 points more of the valence edge, in one made the lowest empty state another band's, and moved the d states' centre up by up to 0.4 eV and the anion's p down by up to 0.6 in the five where those were compared, while another choice of orbitals often changes a share by 10 to 60% of itself."}, "notes": ["Our DFT code projects the states on free atoms' orbitals, made orthogonal by Löwdin's method, and our own script averages over energy, so counts and shares are approximate.", "A shell's centre is the mean energy of the middle 80% of its filled states, over all its element's atoms, and its marks are the means around their 10% and 90% points. Its count includes its share of the bonds, so a formally empty shell has one too.", "What a shell has below the lowest energy that is counted, as in the 2s bands of N, O and F, is left out, so its count can be short.", "In our tests against measurement (in arXiv:1505.05245 and arXiv:2007.11150), r²SCAN put the d states of Zn and Cd 1.6 to 3.2 eV too high.", "Energies are from the valence-band top, and states are counted down to −12 eV, or −17 for Zn 3d. A shell may have gaps between its marks, so its centre is a mean and needn't be a level. Weight in a distant band can pull a mark far out, and the centre too.", "The U lowers the filled states of the shell that it acts on and raises the empty ones, so these figures depend on its size.", "The shares of the highest filled and the lowest empty state are means over any states that are degenerate with them. Those within 0.3 eV can differ, since a flatter band nearby can outweigh that state.", "The rest of the states lies in shells that aren't named, such as most elements' outer s, or in no orbital, as between the atoms. Most metals' empty p shells aren't projected on, so their neighbours' counts and shares take in part of that weight.", "The remaining notes are on the crystal's structure and ground state.", "In our tests on oxides, the gap in r²SCAN with a U missed measured ones by 0.5 eV on average, and was about as often too wide as too narrow.", "r²SCAN+U can choose the wrong magnetic order, or give one to a crystal that really has none."], "caution": "The crystal's structure or ground state is in some doubt; see the notes after the results.", "values": {"filled_shells": {"Zn 3d": {"electrons_per_atom": 9.9, "centre_eV": -4.81, "lower_mark_eV": -5.8, "upper_mark_eV": -2.6}, "Co 3d": {"electrons_per_atom": 6.9, "centre_eV": -4.65, "lower_mark_eV": -6.9, "upper_mark_eV": -1.3}, "Fe 3d": {"electrons_per_atom": 5.6, "centre_eV": -5.97, "lower_mark_eV": -7.5, "upper_mark_eV": -2.2}, "O 2p": {"electrons_per_atom": 5.2, "centre_eV": -3.26, "lower_mark_eV": -6.4, "upper_mark_eV": -0.9}}, "shares_within_0.3_eV_of_the_valence_band_top_percent": {"O 2p": 72, "Fe 3d": 20, "Co 3d": 5, "Zn 3d": 1, "the rest": 2}, "shares_within_0.3_eV_of_the_conduction_band_bottom_percent": {"Co 3d": 64, "O 2p": 30, "Fe 3d": 4, "the rest": 1}, "shares_of_the_highest_filled_state_percent": {"O 2p": 69, "Fe 3d": 19, "Co 3d": 9, "Zn 3d": 1, "the rest": 2}, "shares_of_the_lowest_empty_state_percent": {"Co 3d": 72, "O 2p": 23, "Fe 3d": 3, "the rest": 2}, "other_spins_edge_below_the_valence_band_top_eV": 0.19, "other_spins_edge_above_the_conduction_band_bottom_eV": 1.02, "top_and_bottom_have_opposite_spins": false}, "structure": {"cell": {"a": 5.978, "b": 17.949, "c": 8.401}, "sites": [["Zn", "2a", 0, 0, 0], ["Zn", "4d", 0, 0.3357, 0.0058], ["Co", "4d", 0, 0.1671, 0.2538], ["Fe", "4c", 0.2529, 0, 0.3775], ["Fe", "4d", 0, 0.0801, 0.6301], ["Fe", "4d", 0, 0.2488, 0.6305], ["Fe", "4d", 0, 0.4177, 0.6239], ["Fe", "8e", 0.2503, 0.1662, 0.8772], ["O", "4c", 0.2161, 0, 0.6], ["O", "4c", 0.2711, 0, 0.134], ["O", "4d", 0, 0.0787, 0.3678], ["O", "4d", 0, 0.0908, 0.8684], ["O", "4d", 0, 0.2438, 0.8705], ["O", "4d", 0, 0.2527, 0.3839], ["O", "4d", 0, 0.4015, 0.397], ["O", "4d", 0, 0.4228, 0.8639], ["O", "8e", 0.2268, 0.1665, 0.6367], ["O", "8e", 0.2369, 0.3308, 0.6257]], "relaxed_in": "r²SCAN+U (U = 2.3 eV on Co and 2.5 eV on Fe)", "starting_structure": "a calculated one from the Materials Project"}, "ground_state": {"method": "r²SCAN+U", "program": "our DFT code", "energy_above_hull_meV_per_atom": 80, "magnetic_order": "ferrimagnetic"}, "notes_on_the_results": {"notes": ["The remaining notes are on the crystal's structure and ground state.", "The electrons with a U may settle in several states, and this is the lowest that a search found in this cell."]}, "run_times": {"this_property": ["Our DFT code, r²SCAN+U single point with density of states (41 atoms, 5×5×5 k-mesh, 10×10×10 k-mesh for the density of states, spin-polarised): 15 min on 16 vCPUs (Intel Xeon)."]}}